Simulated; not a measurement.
{"formula": "Ni5(SeO3)4Br2", "space_group": "P-1", "property": "orbital make-up of the electronic states", "method": {"name": "r²SCAN+U (U = 2.4 eV on Ni), with Löwdin's projections of the states", "program": "our DFT code", "known_error": "In our tests on eleven compounds of Cr to Ni, VASP's U, which acts on other orbitals than our DFT code's, gave the d states 1 to 9 points more of the valence edge, in one made the lowest empty state another band's, and moved the d states' centre up by up to 0.4 eV and the anion's p down by up to 0.6 in the five where those were compared, while another choice of orbitals often changes a share by 10 to 60% of itself."}, "notes": ["Our DFT code projects the states on free atoms' orbitals, made orthogonal by Löwdin's method, and our own script averages over energy, so counts and shares are approximate.", "A shell's centre is the mean energy of the middle 80% of its filled states, over all its element's atoms, and its marks are the means around their 10% and 90% points. Its count includes its share of the bonds, so a formally empty shell has one too.", "What a shell has below the lowest energy that is counted, as in the 2s bands of N, O and F, is left out, so its count can be short.", "Energies are from the valence-band top, and states are counted down to −12 eV. A shell may have gaps between its marks, so its centre is a mean and needn't be a level. Weight in a distant band can pull a mark far out, and the centre too.", "The U lowers the filled states of the shell that it acts on and raises the empty ones, so these figures depend on its size.", "The shares of the highest filled and the lowest empty state are means over any states that are degenerate with them. Those within 0.3 eV can differ, since a flatter band nearby can outweigh that state.", "The rest of the states lies in shells that aren't named, such as most elements' outer s, or in no orbital, as between the atoms. Most metals' empty p shells aren't projected on, so their neighbours' counts and shares take in part of that weight.", "These states are calculated without spin–orbit coupling, which would split Br 4p and Se 4p.", "The remaining notes are on the crystal's structure and ground state.", "In our tests on oxides of divalent Mn or Ni, the gap in r²SCAN with a U was mostly too narrow, by up to 1.8 eV.", "r²SCAN+U can choose the wrong magnetic order, or give one to a crystal that really has none."], "values": {"filled_shells": {"Ni 3d": {"electrons_per_atom": 8.2, "centre_eV": -2.77, "lower_mark_eV": -5.2, "upper_mark_eV": -1.0}, "Se 4p": {"electrons_per_atom": 2.1, "centre_eV": -5.06, "lower_mark_eV": -6.9, "upper_mark_eV": -1.3}, "Br 4p": {"electrons_per_atom": 5.6, "centre_eV": -1.11, "lower_mark_eV": -3.1, "upper_mark_eV": -0.3}, "O 2p": {"electrons_per_atom": 5.0, "centre_eV": -3.27, "lower_mark_eV": -7.0, "upper_mark_eV": -0.7}}, "shares_within_0.3_eV_of_the_valence_band_top_percent": {"O 2p": 45, "Br 4p": 30, "Ni 3d": 16, "Se 4p": 5, "the rest": 5}, "shares_within_0.3_eV_of_the_conduction_band_bottom_percent": {"Ni 3d": 79, "O 2p": 5, "Se 4p": 5, "Br 4p": 5, "the rest": 7}, "shares_of_the_highest_filled_state_percent": {"Br 4p": 43, "O 2p": 36, "Ni 3d": 10, "Se 4p": 6, "the rest": 5}, "shares_of_the_lowest_empty_state_percent": {"Ni 3d": 77, "Br 4p": 12, "O 2p": 2, "Se 4p": 2, "the rest": 6}}, "structure": {"cell": {"a": 6.451, "b": 7.651, "c": 7.696, "alpha": 68.08, "beta": 74.01, "gamma": 81.64}, "sites": [["Ni", "1a", 0, 0, 0], ["Ni", "2i", 0.1314, 0.6913, 0.4173], ["Ni", "2i", 0.3232, 0.8748, 0.6474], ["Se", "2i", 0.206, 0.1652, 0.2301], ["Se", "2i", 0.3401, 0.3058, 0.6889], ["Br", "2i", 0.2015, 0.6649, 0.0227], ["O", "2i", 0.0413, 0.7991, 0.63], ["O", "2i", 0.1633, 0.4049, 0.5439], ["O", "2i", 0.1598, 0.9595, 0.2096], ["O", "2i", 0.2657, 0.0775, 0.7826], ["O", "2i", 0.3595, 0.0934, 0.3934], ["O", "2i", 0.4223, 0.7006, 0.4773]], "relaxed_in": "r²SCAN+U (U = 2.4 eV on Ni)", "starting_structure": "a measured one from the Crystallography Open Database"}, "ground_state": {"method": "r²SCAN+U", "program": "our DFT code", "energy_above_hull_meV_per_atom": 0, "magnetic_order": "antiferromagnetic"}, "run_times": {"this_property": ["Our DFT code, r²SCAN+U single point with density of states (46 atoms, 36 k-points, 288-point k-mesh for the density of states, spin-polarised): 12 min on 16 vCPUs (AMD EPYC)."]}}